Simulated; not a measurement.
{"formula": "C8H2O4Cl4", "space_group": "P2_1/c", "property": "spin–orbit splittings at the band edges", "method": {"name": "r²SCAN with spin–orbit coupling", "program": "dft", "known_error": "In our tests on 11 semiconductors with no atom heavier than tellurium, r²SCAN's split-off energies were typically 5% under the measured ones (in Carrier and Wei, arXiv:cond-mat/0403409), while its gaps are usually too narrow, and its spin splittings have had only one test against measurement (Sakano et al., arXiv:1205.3005)."}, "notes": ["The bands, and so the gap, were made self-consistent with spin–orbit coupling, with no atom moved.", "The crystal has an inversion, which with time reversal keeps every level twofold, so no band's spins are split.", "Coordinates of k are in the reciprocal axes of the conventional cell.", "The remaining notes are on the crystal's structure and ground state.", "In a crystal of molecules, the gap in r²SCAN+rVV10 was typically 35 to 45% narrower than by G₀W₀ in our tests."], "caution": "The crystal's structure or ground state is in some doubt; see the notes after the results.", "values": {"r²SCAN_gap_without_the_coupling_eV": 3.35, "r²SCAN_gap_with_the_coupling_eV": 3.35, "valence_top_at": "near k = (0, 0, 0.33)", "conduction_bottom_at": "near k = (0.48, 0.48, −0.15)", "valence_spin_splitting_meV": 0, "valence_spin_splitting_coefficient_α_eV_Å": 0, "conduction_spin_splitting_meV": 0, "conduction_spin_splitting_coefficient_α_eV_Å": 0}, "structure": {"cell": {"a": 5.561, "b": 7.096, "c": 12.695, "beta": 104.28}, "sites": [["C", "4e", 0.0019, 0.1411, 0.0772], ["C", "4e", 0.0034, 0.2103, 0.6614], ["C", "4e", 0.1962, 0.6274, 0.5145], ["C", "4e", 0.1975, 0.0132, 0.0916], ["H", "4e", 0.0088, 0.558, 0.1827], ["O", "4e", 0.0044, 0.7478, 0.7455], ["O", "4e", 0.015, 0.0393, 0.6254], ["Cl", "4e", 0.4429, 0.7209, 0.0308], ["Cl", "4e", 0.4442, 0.0341, 0.2026]], "relaxed_in": "r²SCAN+rVV10", "starting_structure": "a measured one from the Crystallography Open Database"}, "ground_state": {"method": "r²SCAN+rVV10", "program": "dft", "energy_above_hull_meV_per_atom": 144, "magnetic_order": "none"}, "notes_on_the_results": {"notes": ["Without the coupling, neither edge is a threefold level that lies clear of the other bands, so no split-off energy is given.", "The remaining notes are on the crystal's structure and ground state.", "Its volume ends 8% smaller and its cell's a ends 7% shorter than in the measured structure from which it began. The calculation leaves out thermal and zero-point expansion."]}, "run_times": {"this_property": ["r²SCAN single point (36 atoms, 24 k-points): 8 s on 4 vCPUs (AMD EPYC).", "r²SCAN single point (36 atoms, 84 k-points): 12 s on 16 vCPUs (AMD EPYC).", "r²SCAN single point with band energies, 2 runs (36 atoms, 24 k-points): 12 s (bands at 30 k-points) and 16 s (bands at 76 k-points) on 16 vCPUs (AMD EPYC).", "r²SCAN+SOC single point with band energies (36 atoms, 24 k-points, with a search for the band edges over many further k-points): 24 s on 16 vCPUs (AMD EPYC).", "Together these used 18 vCPU-minutes."]}}